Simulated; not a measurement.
{"formula": "Sr2YCu2GaO7", "space_group": "Ima2", "property": "surface energy and band edges", "of": {"face": "(3 1 0)", "terminations": ["Cu, with Ga at 0.15 Å beneath it as cut", "Cu, with SrO2 at 0.69 Å beneath it as cut"]}, "method": {"name": "r²SCAN on a slab, with HSE06 for the band edges that are marked so", "program": "dft", "known_error": "Magnets with a gap are untested, and on ten faces of other crystals ionisation energies were on average 0.8 eV too low in r²SCAN and 0.4 eV off in HSE06, and up to 1.7 and 1.1 too low."}, "notes": ["The slab was started in the crystal's magnetic order, and no other was tried at the face.", "The band edges given are the crystal's own.", "The surface stress is rough: in our test on one face of a metal, it went from 0.8 to 1.9 N/m with the mesh and the thickness.", "The moments are sizes, for each element's outermost atoms, however deep those lie. Each is within a sphere whose radius is about 0.4 of its atom's shortest bond, so a change in that bond at the face changes the value by that alone.", "The cut breaks 11.9 Sr–O (2.46 to 3.10 Å), 7.9 Cu–O (1.92 to 2.41 Å), 5.3 Y–O (2.36 to 2.43 Å) and 1.3 Ga–O (1.83 Å) bonds per nm², for the two new faces together.", "The slab's two sides differ, so its energy and stress are their means, and any pair of numbers is in the order of the terminations.", "The slab's atoms weren't shaken in DFT, so any distortion that orders the orbitals at the face may have been missed. In our tests with a U on six faces whose ions have a choice of orbitals, shaking lowered two surface energies, by 12 and 23%.", "The slab is bare and stoichiometric. A learned potential (PET-OMat) chose its cut and starting positions, from which r²SCAN relaxed it, with its middle held. A reconstruction may have been missed.", "The remaining notes are on the crystal's structure and ground state.", "r²SCAN can choose the wrong magnetic order, or give one to a crystal that really has none."], "caution": "Some of these results are doubtful; see the notes after them.", "structure": {"cell": {"a": 22.901, "b": 5.462, "c": 5.369}, "sites": [["Sr", "8c", 0.1508, 0.0151, 0], ["Y", "4a", 0, 0, 0.0025], ["Cu", "8c", 0.0713, 0.5007, 0.0029], ["Ga", "4b", 0.25, 0.5699, 0.96], ["O", "4b", 0.25, 0.617, 0.6096], ["O", "8c", 0.062, 0.2466, 0.2497], ["O", "8c", 0.0644, 0.7474, 0.2556], ["O", "8c", 0.176, 0.0416, 0.5241]], "relaxed_in": "r²SCAN", "starting_structure": "a calculated one from the Materials Project", "slab": {"atoms": 130, "thickness_A": 22.2, "surface_cell": {"a": 5.37, "b": 14.33, "gamma": 79.2}}}, "values": {"mean_surface_energy_J_per_m2": 1.26, "ionisation_energy_eV": [4.35, 4.94], "electron_affinity_eV": [3.88, 4.47], "ionisation_energy_hse06_eV": [5.0, 6.12], "electron_affinity_hse06_eV": [2.22, 3.34], "work_function_eV": [4.04, 4.63], "mean_tensile_surface_stress_averaged_over_directions_N_per_m": 0.2, "outer_atoms_move_out_from_slab_middle_A": [{"Cu": -0.3}, {"Cu": -0.16}], "moment_within_spheres_of_topmost_atoms_μB": [{"Cu": 0.16}, {"Cu": 0.08}], "their_moment_within_spheres_in_the_crystal_μB": [{"Cu": 0.5}, {"Cu": 0.5}]}, "ground_state": {"method": "r²SCAN", "program": "dft", "energy_above_hull_meV_per_atom": 0, "magnetic_order": "antiferromagnetic"}, "notes_on_the_results": {"notes": ["Relaxing forms new Cu–O bonds of 1.79 Å in place of severed ones.", "It moves O atoms by up to 1.9 Å, so the values are of a face that has rearranged, and may no longer end as it was cut.", "The slab has no gap. That may be because its faces have states of their own or charge passes between them, but also because its d or f electrons have filled other orbitals than in the crystal, so all its values are doubtful.", "HSE06 was run on a mesh that is coarse for a slab with no gap, so its band edges are less sure.", "HSE06 changes the step in potential across the face by 0.5 eV, far more than usual, so its band edges are less sure.", "The remaining notes are on the crystal's structure and ground state.", "Without a U, the gap in r²SCAN of a compound with moments on an open d shell can be several times too narrow."]}, "run_times": {"this_property": ["The learned potential PET-OMat, first guess at the structure, which DFT may not use (26 atoms): 9 s on 4 vCPUs (AMD EPYC).", "The learned potential PET-OMat, screening and relaxations of candidate slabs, 7 runs: from 68 s (at most 96 atoms, 1 face) to 9.8 min (at most 200 atoms, 8 faces) on 16 vCPUs, summing to 21 min.", "r²SCAN single point, 30 runs (spin-polarised): from 28 s (26 atoms, 108 k-points) to 24 min (104 atoms, 32 k-points, cell with vacuum) on 16 vCPUs, summing to 3.2 h.", "r²SCAN single point, 7 runs (spin-polarised, cell with vacuum): from 14 min to 50 min (both of those: 130 atoms, 40 k-points) on 32 vCPUs (Intel Xeon), summing to 3.1 h.", "r²SCAN relaxation in a fixed cell, 6 runs (spin-polarised, cell with vacuum): from 2.3 min (78 atoms, 10 k-points, 7 steps) to 12 min (104 atoms, 15 k-points, 5 steps) on 16 vCPUs, summing to 41 min.", "r²SCAN relaxation in a fixed cell, 3 runs (spin-polarised, cell with vacuum): from 18 min (130 atoms, 21 k-points, 6 steps) to 26 min (156 atoms, 15 k-points, 5 steps) on 32 vCPUs (Intel Xeon), summing to 63 min.", "HSE06 single point with band energies (26 atoms, 25 k-points, bands at 5 k-points, spin-polarised): 88 s on 16 vCPUs (AMD EPYC).", "r²SCAN single point with band energies (26 atoms, 25 k-points, bands at 1 k-point, spin-polarised): 47 s on 4 vCPUs (Intel Xeon).", "r²SCAN single point with band energies (156 atoms, 32 k-points, bands at 17 k-points, spin-polarised, cell with vacuum): 38 min on 32 vCPUs (Intel Xeon).", "r²SCAN single point with band energies (26 atoms, 64 k-points, bands at 1 k-point, spin-polarised): 16 s on 16 vCPUs (AMD EPYC).", "HSE06 single point, 2 runs (78 atoms, 8 k-points, spin-polarised, cell with vacuum): 20 to 22 min each on 16 vCPUs (AMD EPYC).", "HSE06 single point (104 atoms, 6 k-points, spin-polarised, cell with vacuum): 22 min on 32 vCPUs (Intel Xeon).", "Together these used 242 vCPU-hours.", "These runs were for 8 cuts of its faces together."]}}